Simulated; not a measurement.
{"property": "core-level binding energies and their shifts (XPS)", "surface": "bare monoclinic HfO₂(001)", "species": "SiHMe3 (trimethylsilane), adsorbed whole. 1 of its H is bonded to 1 Hf of the surface; its Si is bonded to 1 Hf of the surface.", "structure_from": "r²SCAN+rVV10 in our DFT code relaxed it, after a search with a learned potential. It's the lowest structure found in which the adsorbate stays whole, but the search also met a lower product of a reaction. In that functional it lies at -1.03 eV from the clean slab and the free adsorbate.", "series": ["Core levels after adsorption of trimethylsilyl compounds, Me3SiX, on bare monoclinic HfO₂(001), changing the group X", "Core levels after adsorption of the methylsilanes on bare monoclinic HfO₂(001), changing the number of methyl groups", "Core levels after adsorption of SiHMe3 on monoclinic HfO₂(001), changing how the surface is ended"], "slab": "The slab was cut from the bulk crystal, with 4 trilayers, of which the lowest is held. Its back is bare and relaxed. Here its cell has 64 O, 32 Hf, Si, 10 H and 3 C in all, on 1.06 nm², which makes 0.95 of the added species per nm². The clean face is metastable, as a rearranged form of a slab of 96 atoms lies about 0.4 eV lower in r²SCAN+rVV10.", "definition": "A binding energy is the energy that takes one electron out of that atom's core shell, with the other electrons relaxed and the nuclei held, as in the main line of an X-ray photoelectron spectrum (XPS). It counts from the clean face's vacuum level, with the substrate's own lines held where they are on the clean face, as spectra are aligned in practice. A measured spectrum counts from the sample's Fermi level, and so lies several eV lower, so it's the distances between the lines here, the substrate's included, that compare with one. A shift is this line less the other, so that a positive one is a higher binding energy. Its initial-state part is the change in the depth of the shell's Kohn–Sham level without a hole, and its final-state part is the rest, which is negative where the hole is better screened. Satellites, multiplets and vibrations are left out.", "method": "Plane-wave PAW DFT in VASP 6.6.1, in r²SCAN, HSE06 and PBEsol, all on that one structure, with a cutoff of 450 eV, real-space projectors, Gaussian smearing of 0.05 eV, the Γ point, and the Coulomb kernel cut off across the vacuum. The PAW files are O, Hf_sv_GW, Si_GW, H and C. Each energy is the difference of two self-consistent total energies, with and without the hole (ΔSCF). The hole is spherical and has no spin, and the rest of the core is frozen. The runs have no spin. The electron leaves the slab. Our own classical correction turns the thin slab, with a hole in every cell, into a thick solid with one hole. It treats the hole as a charge in a layered dielectric (after Komsa and Pasquarello, Phys. Rev. Lett. 110, 095505, 2013), whose permittivity is the slab's own answer to a field in r²SCAN. With a hole the bands' fillings are held, with few or no empty bands, so VASP's warnings of too few bands and of their order are expected. The energy is minimised until a step gains under 3 meV, or for at most 16 steps (twice, if those still gain over 30), in PBEsol from the ground state's orbitals, and then in each other functional from the last one's. That aims at the state which grows out of the ground state, though where the hole pulls an empty level down, electrons can drift into it. Charges are Bader's, from critic2, and count the hole's own. They're only a rough guide to a shift, since a hole makes its atom's basin swell, and the border between two atoms of one element moves easily. So a species' gain of Bader electrons overstates what the hole draws from the slab, most of all where its atom is bonded to the surface. A bond here is a distance within about 0.4 Å of the sum of two covalent radii.", "scale": "The calculation gives only differences, so each functional is made to match one measured line of each element, which no shift depends on: Si 2p3/2 at 107.1 eV in SiH4 gas (our estimate from the 107.3 eV that Ozaki et al., 2016 give for Si 2p, which we take for the doublet's centre); C 1s at 290.84 eV in CH4 gas (as given by Wang and Chong, 2025); Hf 4f7/2 at 14.2 eV from the Fermi level in hafnium (as given by the X-Ray Data Booklet), with HSE06 made to match r²SCAN on HfCl4 gas instead; O 1s at 539.9 eV in H2O gas (as given by Ozaki et al., 2016). ", "known_errors": "Our lab check was on OH, water and small molecules on oxides, half of them on TiO₂. r²SCAN missed 14 measured shifts between two lines of one element in one sample by 0.30 eV on average, or 11% of their mean size (HSE06 by 0.31 eV and PBEsol by 0.29 eV), and by 1.1 at most, and had the right sign in 14 of the 14 of 0.2 eV or more. It missed 4 distances between lines of unlike elements by 0.34 eV on average, or 0.16% (HSE06 by 0.26 eV and PBEsol by 0.53 eV), and by 0.5 at most. That met our own marks. It had no case like this one, with such a species on this sort of substrate, so these values' errors may be larger. A transition metal's own line in a compound is less sure: r²SCAN missed 6 measured shifts of Ti, Cr, Fe and Co between gases by 0.45 eV on average, or 18% (HSE06 by 0.30 eV). The scale of Hf is set in a metallic crystal, and carries over to other materials less well. On such scales r²SCAN's binding energies of gases were off from measurements by -0.1 to +0.1 eV for Sn, -1.2 to -0.3 eV for Ti, -1.1 to -0.3 eV for Cr, +0.3 to +0.4 eV for Fe and +0.2 to +0.9 eV for Co (at most 0.3%), and no other element was tested. A distance between such a line and another element's has that error too, and shifts between like compounds should be surer. On the molecules by which we chose the PAW files, r²SCAN's shifts differed on average from those of all-electron PySCF, whose whole core relaxes, by 0.18 eV for Si (7%; 6 molecules; 0.11 eV in the final-state part alone), 0.05 eV for C (1%; 10 molecules; 0.03 eV in the final-state part alone), 0.04 eV for Hf (2%; 3 molecules; 0.25 eV in the final-state part alone) and 0.03 eV for O (2%; 8 molecules; 0.05 eV in the final-state part alone). In tests on a few insulators and semiconductors, a line moved by 0.03 eV on average and 0.16 at most with the holes twice as far apart, at the same coverage (21 holes, in PBEsol); by 0.03 eV on average and 0.10 at most with a thicker slab (9 holes, in PBEsol); by 0.01 eV on average and 0.08 at most with a finer k-mesh (15 holes, in PBEsol); by 0.03 eV on average and 0.13 at most with a cutoff of 600 eV and exact projectors (9 holes, in r²SCAN). Between our thin slabs of one compound, the distance of the substrate's own lines from each other varies by up to about 0.4 eV (0.7 in SrTiO₃). No shift of a surface species from a free molecule was checked against measurements, and such a one also has the error of the face's vacuum level. The lines are for this coverage, and include the field of the species in the other cells. In three PBEsol tests outside metals, a quarter of the coverage moved a line by 0.14 to 0.37 eV, or 14 to 27% of the species' change to the vacuum level. A line also depends on its structure: bonds 0.02 Å shorter moved one molecule's Hf 4f by 0.22 eV.", "substrate": {"about": "Its own lines are of a hole on one atom near the clean slab's middle, which is only 5 Å under its outermost atoms, moved by their initial-state shifts to the mean of that element's atoms there.", "binding_energy_eV": {"Hf 4f7/2": {"r²SCAN": 22.11, "HSE06": 22.1, "PBEsol": 21.76}, "O 1s": {"r²SCAN": 536.05, "HSE06": 536.04, "PBEsol": 536.18}}, "standard_deviation_of_those_atoms'_levels_in_r²SCAN_eV": {"Hf": 0.02, "O": 0.19}, "electronic_permittivity_in_the_slab's_middle_in_r²SCAN": 4.2, "change_of_the_vacuum_level_from_the_clean_face's_in_r²SCAN_eV": -0.85}, "lines": [{"line": "Si 2p3/2", "atom": "Si1", "which_is": "Si in SiHMe3, bonded to H and 3 C, and to Hf of the surface", "atoms_like_it_with_itself": 1, "bond_lengths_ang": {"H": [1.54], "C": [1.85, 1.86, 1.87], "surface Hf": [3.25]}, "height_over_the_clean_face's_outermost_heavy_atom_ang": 2.2, "binding_energy_eV": {"r²SCAN": 106.37, "HSE06": 106.43, "PBEsol": 106.31}, "shifts": [{"from": "free SiHMe3's Si bonded to H and 3 C", "eV": {"r²SCAN": 0.4, "HSE06": 0.44, "PBEsol": 0.31}, "initial-state_part_in_r²SCAN_eV": 1.61, "final-state_part_in_r²SCAN_eV": -1.21}], "in_r²SCAN": {"bader_charge_without_and_with_the_hole_e": [2.75, 1.8], "species'_gain_of_bader_electrons_with_the_hole": 0.14, "correction_for_the_hole's_images_already_included_eV": 3.48}}, {"line": "C 1s", "atom": "C2", "which_is": "C in SiHMe3, bonded to 3 H and Si", "atoms_like_it_with_itself": 3, "bond_lengths_ang": {"H": [1.09, 1.09, 1.09], "Si": [1.86]}, "height_over_the_clean_face's_outermost_heavy_atom_ang": 2.9, "binding_energy_eV": {"r²SCAN": 289.92, "HSE06": 289.96, "PBEsol": 289.92}, "shifts": [{"from": "free SiHMe3's C bonded to 3 H and Si", "eV": {"r²SCAN": 0.0, "HSE06": 0.02, "PBEsol": -0.06}, "initial-state_part_in_r²SCAN_eV": 0.99, "final-state_part_in_r²SCAN_eV": -0.99}], "in_r²SCAN": {"bader_charge_without_and_with_the_hole_e": [-0.81, -1.42], "species'_gain_of_bader_electrons_with_the_hole": 0.09, "range_of_the_like_atoms'_initial-state_shifts_from_this_one_eV": [-0.02, 0.06], "correction_for_the_hole's_images_already_included_eV": 3.61}}, {"line": "Hf 4f7/2", "atom": "Hf3", "which_is": "surface Hf bonded to 5 O and H, and to Si of the species", "atoms_like_it_with_itself": 1, "bond_lengths_ang": {"O": [1.97, 2.01, 2.06, 2.12, 2.27], "H": [2.14], "species Si": [3.25]}, "height_over_the_clean_face's_outermost_heavy_atom_ang": -0.9, "binding_energy_eV": {"r²SCAN": 22.12, "HSE06": 22.12, "PBEsol": 21.76}, "shifts": [{"from": "the substrate's own line", "eV": {"r²SCAN": 0.0, "HSE06": 0.02, "PBEsol": 0.0}, "initial-state_part_in_r²SCAN_eV": -0.07, "final-state_part_in_r²SCAN_eV": 0.07}], "in_r²SCAN": {"bader_charge_without_and_with_the_hole_e": [2.57, 2.69], "correction_for_the_hole's_images_already_included_eV": 3.02}}], "agreement_of_the_functionals": {"shifts_whose_sign_they_agree_on": 1, "shifts_whose_sign_they_disagree_on": 0, "other_shifts_within_0.1_eV_of_zero_in_one_or_more": 2, "their_mean_span": "0.08 eV, or 57% of the shifts' mean size"}, "clean_face's_top_atoms'_binding_energies_in_r²SCAN_eV": ["Hf bonded to 5 O, 0.9 Å deep: 22.14", "Hf bonded to 6 O, 1.1 Å deep: 21.97"], "structure": {"about": "In Å, with z along the outward normal. The atoms with lines are numbered, and the rest of the species and the slab's nearest atoms follow.", "cell_ang": [[10.179, 0.0, 0.0], [0.0, 10.368, 0.0], [0.0, 0.0, 24.0]], "atoms": ["Si1 0.00 0.00 0.00", "C2 -1.65 0.39 0.74", "Hf3 0.53 1.03 -3.03", "H -0.32 -0.20 -1.49", "H -2.04 1.31 0.30", "H -1.57 0.54 1.82", "H -2.37 -0.41 0.55", "C 1.21 1.41 0.18", "H 0.77 2.37 -0.10", "H 2.13 1.25 -0.39", "H 1.50 1.46 1.23", "C 0.72 -1.62 0.54", "H 1.66 -1.81 0.02", "H 0.94 -1.60 1.62", "H 0.04 -2.44 0.34", "O 1.79 2.33 -3.81", "O -0.70 2.37 -2.18", "O -0.25 -0.49 -4.18", "O 2.16 -0.22 -2.49", "O -0.57 2.02 -4.75", "O -0.71 -2.91 -2.17", "Hf -1.82 -1.57 -3.26", "O -3.05 -0.22 -2.43", "O 4.40 2.31 -2.16", "Hf 0.90 3.17 -5.63", "O 2.51 -0.83 -5.20", "Hf -1.85 3.61 -3.28", "Hf -1.37 0.57 -5.99"]}, "run_times": ["the ground state of a slab in VASP, in PBEsol and then r²SCAN and then HSE06, with its answer to a field (110 atoms): 1,809 s on 16 vCPUs (Intel Xeon).", "a core hole of a slab in VASP, in PBEsol and then r²SCAN and then HSE06, 3 runs (110 atoms): 1,124 to 1,565 s each on 16 vCPUs (AMD EPYC, Intel Xeon)."]}